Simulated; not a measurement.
{"formula": "TlEuOs2O8", "space_group": "C2/c", "property": "relaxed structure and formation energy", "method": {"name": "r²SCAN", "program": "dft", "known_error": "On oxides and halides in our tests, it missed measured formation enthalpies by 0.07 eV per atom and volumes by 1% on average. Its competing phases and elements may have used any of our builds. Put on one zero, their energies agreed within 0.13 meV per atom in nine of ten, but about one magnetic run in fifty ended in another state."}, "notes": ["The values with spin–orbit coupling rest on a further run, with no atom moved and the spins started along c. All the others leave it out.", "The hull is built from a list of measured and predicted phases of these elements, in the same method. Most of those were relaxed by a learned potential and then loosely by DFT, which in a few left the potential's cell as it was.", "In our tests the cohesive energies of 22 transition metals missed by 0.4 eV per atom on average, and a compound carries its elements' errors in proportion.", "Without spin–orbit coupling, which lowers free atoms of Tl, Pb, Bi and Po, the cohesive energy is too high.", "A label such as O1 counts that element's sites, in the structure's order.", "Our list of phases has no other structure of this formula, so none was compared.", "r²SCAN can make the volume of a compound of divalent Eu 5% too small. It also binds trivalent Eu too weakly, by about 0.6 eV for each Eu atom beyond its usual error, in our test against measurement.", "The magnetic orders were compared without spin–orbit coupling, which is strong on Os, and can change which is lowest.", "r²SCAN can give a metal moments that are too large, or that the real one lacks, and can choose the wrong order."], "caution": "Some of these results are doubtful; see the notes after them.", "structure": {"cell": {"a": 10.772, "b": 10.753, "c": 7.294, "beta": 130.54}, "sites": [["Tl", "4e", 0, 0.224, 0.25], ["Eu", "4e", 0, 0.7706, 0.25], ["Os", "8f", 0.1992, 0.4942, 0.7091], ["O", "8f", 0.0278, 0.3949, 0.985], ["O", "8f", 0.1246, 0.085, 0.6668], ["O", "8f", 0.1962, 0.4374, 0.4533], ["O", "8f", 0.2342, 0.1568, 0.1445]], "relaxed_in": "r²SCAN", "before_relaxation": {"source": "a guess, made by putting other elements into another crystal's structure, and relaxing or resizing it with learned potentials", "space_group": "C2/c", "cell": {"a": 10.819, "b": 10.839, "c": 7.26, "beta": 130.58}, "sites": [["Tl", "4e", 0, 0.2247, 0.25], ["Eu", "4e", 0, 0.7727, 0.25], ["Os", "8f", 0.1984, 0.493, 0.7102], ["O", "8f", 0.0279, 0.3957, 0.9813], ["O", "8f", 0.1242, 0.084, 0.6668], ["O", "8f", 0.1969, 0.4338, 0.4551], ["O", "8f", 0.2359, 0.158, 0.1426]]}}, "values": {"formation_energy_eV_per_atom": -1.569, "energy_above_hull_meV_per_atom": 0, "cohesive_energy_eV_per_atom": 5.17, "band_gap_eV": 0.0, "states_at_fermi_level_per_eV_per_atom": 0.38, "unenhanced_sommerfeld_coefficient_mJ_per_K2_per_mol_of_atoms": 0.88, "density_g_per_cm3": 8.95, "volume_Å3_per_atom": 13.38, "magnetic_order": "antiferromagnetic", "kind_of_order_is_decided_in_this_method": true, "net_moment_μB_per_formula_unit": 0.0, "formation_energy_with_spin_orbit_eV_per_atom": -1.561, "band_gap_with_spin_orbit_eV": 0.0, "states_at_fermi_level_with_spin_orbit_per_eV_per_atom": 0.45, "dimensions_of_bonding": 3, "is_polar": false, "nearest_neighbours_Å": {"Os–O": 1.77, "Eu–O": 2.35, "Tl–O": 2.8}, "neighbours": {"Tl": "10 O at 2.80 to 3.16 Å [2 more O at 3.59 Å]", "Eu": "8 O (6 at 2.35 to 2.41 and 2 at 2.72 Å)", "Os": "6 O at 1.77 to 2.15 Å [OsO₆ octahedron, uneven bonds, angles 72 to 108°]", "O1": "2 Os at 1.89 and 2.15 Å, 1 Eu at 2.35 Å and 1 Tl at 2.82 Å", "O2": "1 Os at 1.77 Å, 1 Eu at 2.37 Å and 1 Tl at 2.82 Å", "O3": "2 Os at 1.94 and 1.95 Å (139° apart) and 2 Tl at 2.80 and 3.03 Å", "O4": "1 Os at 1.82 Å, 2 Eu at 2.41 and 2.72 Å and 1 Tl at 3.16 Å"}, "shortest_distances_of_other_pairs_Å": {"Os–Os": 3.27, "Tl–Eu": 3.65, "Eu–Os": 3.69, "Tl–Os": 3.84}, "lowest_mixture_of_other_formulas": [{"formula": "TlOs2O6", "space_group": "R-3m", "share_of_atoms": 0.45, "formation_energy_eV_per_atom": -1.128, "structure_is_by_analogy": true}, {"formula": "Eu2OsO6", "space_group": "P2_12_12_1", "share_of_atoms": 0.375, "formation_energy_eV_per_atom": -2.328, "structure_is_by_analogy": true}, {"formula": "Tl2OsO5", "space_group": "P6_3/m", "share_of_atoms": 0.133, "formation_energy_eV_per_atom": -1.019, "structure_is_by_analogy": true}, {"formula": "OsO4", "space_group": "C2/c", "share_of_atoms": 0.042, "formation_energy_eV_per_atom": -1.023, "structure_is_from": "the Materials Project"}], "energy_above_that_mixture_meV_per_atom": -11}, "notes_on_the_results": {"notes": ["DFT reaches this structure both by itself and after a learned potential has taken the relaxation's first steps. No distortion of lower symmetry was looked for, except any that an order of spins or orbitals brings, so the crystal may be unstable against one.", "The states at the Fermi level are averaged over about 0.1 eV. Its bands overlap so little that this average may be what gives it most of them, so they and the Sommerfeld coefficient are only rough.", "Through its 10 O, Tl shares faces with 2 Eu, edges with 2 Tl and 8 Os, and corners with 2 Eu. Through its 8 O, Eu shares faces with 2 Tl, edges with 2 Eu and 2 Os, and corners with 2 Tl and 6 Os. Through its 6 O, Os shares edges with 4 Tl, 1 Eu and 1 Os, and corners with 3 Eu and 2 Os (Os–O–Os 139°).", "The formation energy is relative to hcp Tl, distorted bcc Eu (antiferromagnetic in r²SCAN), hcp Os and O₂ molecules.", "The relaxed crystal is itself among the listed phases, one built by analogy with a form of TlEuW₂O₈.", "Its Eu has a moment of about 6 μB, which marks it as trivalent, or nearly so. The real trivalent ion has no moment in its ground state, since its orbital moment, which is left out here, cancels its spin. r²SCAN also puts its one empty majority-spin 4f level at or just above the Fermi level, which closes any real gap or makes it far too narrow.", "Any gap is under 0.05 eV, as the valence and conduction bands touch or nearly do. They are at most 0.03 eV apart. r²SCAN puts europium's filled 4f states too high, which often closes a gap. In that functional the crystal's electrons nearly fill whole bands, so the real one may well be a semiconductor."]}, "run_times": {"relaxation_and_ground_state": ["The learned potential PET-OMat, first guess at the structure, which DFT may not use (24 atoms): 12 s on 4 vCPUs (AMD EPYC).", "r²SCAN single point, 2 runs (24 atoms, 32 k-points, spin-polarised): 39 to 42 s each on 4 vCPUs (Intel Xeon).", "r²SCAN single point, 27 runs (spin-polarised): from 13 s (24 atoms, 60 k-points, light settings) to 7.0 min (48 atoms, 160 k-points) on 16 vCPUs, summing to 25 min.", "r²SCAN relaxation, 6 runs (spin-polarised): from 34 s (24 atoms, 48 k-points, 5 steps) to 5.8 min (48 atoms, 75 k-points, 7 steps) on 16 vCPUs (Intel Xeon), summing to 16 min.", "r²SCAN relaxation, 3 runs (spin-polarised, 6 steps): from 19 min (24 atoms, 5×5×5 k-mesh) to 40 min (48 atoms, 60 k-points) on 32 vCPUs (Intel Xeon), summing to 87 min.", "r²SCAN single point, 6 runs (spin-polarised): from 13 min (24 atoms, 288 k-points) to 24 min (48 atoms, 144 k-points) on 32 vCPUs (Intel Xeon), summing to 1.9 h.", "r²SCAN single point with band energies (48 atoms, 160 k-points, bands at 127 k-points, spin-polarised): 3.8 min on 16 vCPUs (Intel Xeon).", "r²SCAN single point with density of states (48 atoms, 36 k-points, 288-point k-mesh for the density of states, spin-polarised): 6.1 min on 16 vCPUs (Intel Xeon).", "r²SCAN+SOC single point with density of states (48 atoms, 36 k-points, 288-point k-mesh for the density of states): 98 min on 16 vCPUs (Intel Xeon).", "Together these used 148 vCPU-hours."]}}